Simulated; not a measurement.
{"formula": "Ba3Ag3Zn8", "space_group": "Immm", "property": "Bader charges", "method": {"name": "r²SCAN, with Bader's analysis of the density", "program": "our DFT code", "known_error": "In our tests on over 100 crystals, our DFT code's and VASP's mean charges of an element differed by 0.01 e in the median, and by about 0.3 e at most, in perchlorates, where our DFT code's match a calculation with all the electrons."}, "notes": ["Sites are numbered by element in the order of the structure's list, and are given only where an element's atoms differ by 0.05 e or more.", "A Bader charge is not an oxidation state: in a salt it's usually smaller, and in an alloy it also counts how the atoms share the space.", "Our own script averages the atoms' charges, and gives any maximum of the density on a bond between two like atoms of a non-metal or metalloid to those atoms.", "Electrons between the atoms, as in an electride, count as an atom's unless the density has a maximum there."], "caution": "The crystal's structure or ground state is in some doubt; see the notes after the results.", "values": {"mean_charges_e": {"Ba": 1.22, "Ag": -0.61, "Zn": -0.23}, "charges_of_unlike_sites_e": {"Zn1": -0.14, "Zn2": -0.32}, "mean_basin_volumes_Å3": {"Ba": 29.6, "Ag": 25.3, "Zn": 20.8}}, "structure": {"cell": {"a": 4.51, "b": 11.455, "c": 12.804}, "sites": [["Ba", "2a", 0, 0, 0], ["Ba", "4i", 0, 0, 0.3111], ["Ag", "2d", 0.5, 0, 0.5], ["Ag", "4h", 0, 0.2606, 0.5], ["Zn", "8l", 0, 0.2844, 0.1031], ["Zn", "8l", 0, 0.299, 0.3001]], "relaxed_in": "r²SCAN", "starting_structure": "a calculated one from the Alexandria database"}, "ground_state": {"method": "r²SCAN", "program": "our DFT code", "energy_above_hull_meV_per_atom": 92, "magnetic_order": "none"}, "notes_on_the_results": {"notes": ["The remaining notes are on the crystal's structure and ground state.", "The crystal's relaxation moved far from the starting structure."]}, "run_times": {"this_property": ["Our DFT code, r²SCAN single point with Bader charges (14 atoms, 288 k-points): 22 s on 16 vCPUs (Intel Xeon)."]}}